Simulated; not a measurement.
{"formula": "Er3Ga5O12", "space_group": "Ia-3d", "property": "band gap under pressure", "method": {"name": "r²SCAN, from cells of slightly less and more volume with the shape and atoms relaxed, at 0 K", "program": "our DFT code", "known_error": "In our tests of r²SCAN on nine mostly stiff crystals without moments, the gap's dE/d ln V was on average 1.0 eV from the measured one and its dE/dP 7 meV per GPa, though a soft crystal's error per GPa can be many times that; none of those tests used our PAW files with 4f in the core."}, "notes": ["With 4f held in the core, the band edges are those of the other electrons, and the real crystal may have a 4f level between them.", "The remaining notes are on the crystal's structure and ground state.", "Er is calculated as trivalent, with its 4f electrons held in the core, so their moment and levels are left out. Its PAW file is pslibrary's, regenerated with an added f projector that was set by agreement with VASP.", "The gap in r²SCAN is usually too narrow, but the 4f levels that are left out, above all Pr's and Tb's, can really lie inside a wide gap, and make the real one narrower still."], "values": {"gap_slope_with_pressure_meV_per_GPa": 38.0, "gap_slope_with_log_volume_eV": -6.94, "least_direct_gap_slope_with_log_volume_eV": -6.94, "hydrostatic_bulk_modulus_GPa": 183}, "structure": {"cell": {"a": 12.203}, "sites": [["Er", "24c", 0.125, 0, 0.25], ["Ga", "16a", 0, 0, 0], ["Ga", "24d", 0.375, 0, 0.25], ["O", "96h", 0.0269, 0.0565, 0.6503]], "relaxed_in": "r²SCAN", "starting_structure": "a measured one from the Crystallography Open Database"}, "ground_state": {"method": "r²SCAN", "program": "our DFT code", "energy_above_hull_meV_per_atom": 0, "band_gap_eV": 4.24, "magnetic_order_without_4f_moments": "none"}, "notes_on_the_results": {"notes": ["With 2% less and more volume (steps of 0.02 in ln V), and the shape and atoms relaxed, the pressure changes by +3.83 and −3.48 GPa, which is a bulk modulus of 183 GPa.", "The r²SCAN gap changes by +140 meV when squeezed and by −138 meV when stretched, so dE/d ln V is −6.94 eV and dE/dP is 38.0 meV per GPa.", "The gap stays direct, so the least direct gap has nearly the same slope."]}, "run_times": {"this_property": ["Our DFT code, r²SCAN relaxation in a fixed cell, 3 runs (80 atoms, 4×4×4 k-mesh): from 51 s to 65 s (both of those: 4 steps) on 16 vCPUs (Intel Xeon), summing to 3.0 min.", "Our DFT code, r²SCAN single point with band energies, 6 runs (80 atoms, 3×3×3 k-mesh, bands at 16 k-points): 30 to 43 s each on 16 vCPUs (Intel Xeon), summing to 3.6 min.", "Together these used 1.8 vCPU-hours."]}}